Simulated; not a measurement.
{"formula": "Sr2Zr3O8", "space_group": "C2/m", "property": "point defect", "of": {"defect": "La on Sr's site"}, "method": {"name": "r²SCAN supercell at one k-point, searched from several starting structures in PBEsol, corrected for its size, and set against HSE06's band edges", "program": "VASP 6.6.1, with our DFT code for the band edges and the permittivity, and pydefect 0.10.1 for the correction"}, "notes": ["Charges from +1 to −1 were calculated, in a supercell of 65 atoms whose images lie 10.0 Å apart. There, at one mean-value k-point, away from Γ, VASP relaxed ten defect structures with PBEsol, and then, with r²SCAN, the best at each charge that the defect held. A relaxation stops, often at its first step in the second functional, once it is predicted to gain under 4 meV more in the first or 8 meV in the second, and that gain is counted. One that runs out of steps may have up to 50 meV left. The size correction (after Kumagai and Oba) uses a static permittivity of 9.8 to 19.8 by axis.", "The remaining notes are on the crystal's structure and ground state.", "The gap in r²SCAN is typically 20 to 30% too narrow, by our tests."], "caution": "Some of these results are doubtful; see the notes after them.", "structure": {"cell": {"a": 11.857, "b": 6.581, "c": 5.492, "beta": 110.93}, "sites": [["Sr", "4i", 0.2801, 0, 0.842], ["Zr", "2a", 0, 0, 0], ["Zr", "4h", 0, 0.2631, 0.5], ["O", "4i", 0.0966, 0, 0.4079], ["O", "4i", 0.3972, 0, 0.5465], ["O", "8j", 0.1037, 0.2163, 0.8916]], "relaxed_in": "r²SCAN", "starting_structure": "a guess, made by putting other elements into a structure that a learned potential had relaxed, and scaling its cell"}, "values": {"host_band_gap_eV": 5.5, "stable_charges": [1, 0], "further_charges_may_be_stable": true, "transition_levels": [{"charges": "+1/0", "above_valence_band_eV": 4.87, "below_conduction_band_eV": 0.64, "kind": "electron localised at the defect"}], "formation_energy_with_fermi_level_at_valence_band_top_eV": {"+1": -4.65, "0": 0.21}, "formation_energy_with_fermi_level_in_mid_gap_eV": -1.9, "growth_for_these_energies": {"favours_the_defect": "most", "chemical_potentials_from_elements_at_0_K_eV": {"La": -1.49, "Sr": -1.27}, "in_equilibrium_with": ["the phases into which the crystal would decompose, in its place", "solid SrZrO₃ from the Materials Project", "solid Sr₂Zr₇O₁₆ from the Materials Project", "solid ZrO (structure by analogy)", "solid La₂Zr₂O₇ from the Materials Project"]}, "unpaired_electrons": {"+1": 0, "0": 1}, "capture_of_a_carrier": {"charge_before": 0, "captures": "hole", "zero_phonon_line_eV": 4.86, "relaxation_energy_eV": 0.89, "mean_phonon_energy_meV": 65, "huang_rhys_factor": 13.7, "classical_barrier_to_nonradiative_capture_eV": 4.44, "emission_peak_if_radiative_eV": 3.97, "emission_width_at_300_K_eV": 0.61}}, "ground_state": {"method": "r²SCAN", "program": "our DFT code", "energy_above_hull_meV_per_atom": 62, "magnetic_order": "none"}, "notes_on_the_results": {"notes": ["Aligned by the mean electrostatic potential, HSE06's valence-band top lies 0.73 eV below r²SCAN's, and its conduction-band bottom 0.35 eV above r²SCAN's, whose gap is 4.42 eV with the supercell's settings. Unless it is said below, a deep level stays put while those edges move, so its depth changes by that edge's shift.", "At the level (+1/0) the electron is localised on a pair of Zr that were 3.26 Å apart. Its energy is taken from the orbital that it fills, in the distorted cell with that orbital empty, since r²SCAN would spread it out, and moves with the conduction-band bottom from r²SCAN to HSE06. It isn't known whether the defect can turn negative, since no starting structure put a second electron into the first one's distortion.", "At a charge of +1, it has 6 O at 2.39 to 2.54 Å, where Sr had 6 O at 2.47 to 2.62 Å. At a charge of 0 the defect has the localised electron. It is shared by two Zr, which close from 3.26 to 3.12 Å and hold 38% and 28% of its orbital.", "These energies put the crystal 62 meV per atom above its competing phases of other formulas, so it is taken as level with them, which narrows the chemical potentials' range or fixes them.", "At a charge of 0 the defect can capture a hole from the valence-band top, which frees 4.86 eV. The atoms then move, by 1.7 amu^½ Å in mass-weighted distance, and give 0.89 eV to phonons, so the emission peaks at 3.97 eV. Of that relaxation, 0.39 eV is the correction for the cell's size, mostly for the ions' polarisation beyond it. The motion and its forces are only those within the cell. By the forces that set off that motion, the phonons' mean energy is 65 meV, and so the Huang–Rhys factor is 14. That makes the band 0.57 eV wide at half its height in the cold, and 0.61 eV at 300 K. The two states' parabolas cross 4.4 eV up, which is the classical barrier to capture without light. Any error in HSE06's gap passes into these energies. Stiff modes rule the phonons' mean energy, so the Huang–Rhys factor is a lower bound. The hole is taken from its band's edge, though by this method it first traps itself in this crystal, by 0.77 eV, which would lower the zero-phonon line by as much. In our tests in GaN, this method's emission peaks were 0.15 to 0.9 eV too low.", "Where La has a partly filled d or f shell, its levels are less sure, since r²SCAN misplaces such a shell. At a charge of −1 the extra electrons spread widely from each of the search's usual starting structures that settled in PBEsol, whose conduction band lies too low. So four distorted starting structures were relaxed again at a k-point where that band lies 0.19 eV higher. None gave a settled structure with those electrons localised in the gap. A DX centre isn't ruled out.", "By this method an electron also traps itself in the perfect crystal, by 0.35 eV, so no more than the rest of its depth binds it to the defect.", "O₂ is taken as no richer than at 1000 K and 1 bar, and all else is at 0 K. With the Fermi level less than 4.65 eV above the valence-band top its energy is below zero, so it would form until it had pushed the Fermi level back. No growth is in equilibrium with so unstable a crystal. Its own atoms' chemical potentials are on average 0.06 eV higher than those that are used, and one element's may be many times that, which would shift the formation energies, but not the levels.", "Only the nearest neighbours are listed, so longer bonds may be left out. HSE06 often makes so wide a gap too narrow, by a few tenths of an eV or, in the widest, by over 2 eV, so levels may lie further from one edge or both than is given, and one just inside the true gap may be missed. The edges' error also passes into the formation energies of charged states, and of those with a shallow or localised carrier."], "on_the_method": {"known_error": "Twenty donors' levels were 0.15 eV from measured ones on average, but the seven deeper than 0.1 eV were 0.4 off and the worst 1.4; formation energies were 0.5 eV off for Schottky and Frenkel pairs, nearly all in halides, and a like calculation of neutral oxygen vacancies was 0.8 eV off."}}, "run_times": {"this_property": ["Our DFT code, r²SCAN single point (13 atoms, 48 k-points): 6 s on 4 vCPUs (AMD EPYC).", "Our DFT code, HSE06 single point with band energies (13 atoms, 30 k-points, bands at 6 k-points): 82 s on 16 vCPUs (AMD EPYC).", "Our DFT code, r²SCAN single point with band energies (13 atoms, 100 k-points, bands at 4 k-points): 10 s on 4 vCPUs (AMD EPYC).", "Our DFT code, r²SCAN DFPT Γ-point phonons, permittivity and Born charges with their ground state (13 atoms, 48 k-points, further k-points of its own for the field's response): 20 s on 16 vCPUs (AMD EPYC).", "pydefect, finite-size charge corrections, 19 runs: 2 to 4 s each on 4 vCPUs (AMD EPYC), summing to 51 s.", "Its runs, timed or not, include those on the perfect crystal, and any on an element, but not those behind its hull of competing phases."]}}